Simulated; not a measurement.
{"fragment": "CH3CH2I", "formula": "C2H5I", "face": "Ru(0001)", "about": "Part of a network of reactions for the thermal atomic layer deposition of Ru on itself. The slab was cut from the crystal at rev-vdW-DF2's lattice (a = 2.711, c = 4.276 Å), and is 6.4 Å thick, with its lowest 50% of atoms held. In rev-vdW-DF2's tests of this slab with Cl, CO and an adatom, a finer k-mesh than the energies' moved an energy of adsorption by up to 0.01 eV (0.5%), a wider cell (where the site was the same) by 0.01 eV (0.6%), and more held layers by 0.07 eV (3.3%), where the percentages are of those energies' mean size.", "method": "Plane-wave PAW DFT. rev-vdW-DF2 made the structures and vibrations, from starts that learned potentials proposed, and r²SCAN+rVV10, optB88-vdW and RPBE are single points on those structures. optB88-vdW is close kin to rev-vdW-DF2, so their agreement shows little, and RPBE has no dispersion, so it binds large fragments too weakly. A star marks what is adsorbed. Each fragment is alone in its cell on a clean face, where a film that grows is crowded and rough. Energies are electronic, with no zero-point energy unless they say so. The slab is Ru64, with its lowest 32 atoms held, in a cell of 1.02 nm² by 25 Å, with a dipole correction. Its k-mesh is 2×2 shifted for structures and 3×3 shifted for energies, which are extrapolated from a Gaussian smearing of 0.2 eV. Each energy had a search for lower electronic states. rev-vdW-DF2's also tested for a magnet, and the other methods have spin only where it found one. Free molecules and solids were relaxed in rev-vdW-DF2 too, in cells and meshes of their own, and each method has one cutoff for them and the slab. Atoms count as bonded within 1.22 times the sum of their covalent radii plus 0.1 Å, and hollows of different stacking aren't told apart. Wavenumbers are with the slab held still, so by the reduced mass the stretch of a bond to one of its atoms is too low, by up to about half where that atom is much the lighter.", "search": "The learned potential PET-MAD relaxed 48 starts, which were made by docking it at random sites. It then tried 32 changes to the lowest. Another learned potential relaxed 96 more starts. DFT relaxed 5 of the proposed structures.", "known_errors": ["Against 9 binding energies of H, O and small molecules on Ru, Rh and Ir, derived from measurements, the mean absolute error was 0.33 eV (29% of the mean size) in rev-vdW-DF2, 0.49 (43%) in r²SCAN+rVV10, 0.33 (29%) in optB88-vdW and 0.29 (25%) in RPBE. In rev-vdW-DF2, all of them were too strong. RPBE's error is mostly that of NH₃ and two alkanes, which it binds too weakly or not at all. In rev-vdW-DF2, 7 differences between them of over 0.2 eV (0.61 on average) were 25% off, and 100% had the right sign. So rev-vdW-DF2 missed our pass mark (0.2 eV and 25%, with differences under 50% off and 85% right in sign). Trends between faces are barely tested. No measured case had a halogen, a precursor or a large ligand, or was on Mo or a compound.", "A random 75 early fragments were searched again, about three times as hard and from another seed. In rev-vdW-DF2 that found a state over 0.1 eV lower (3% of a mean formation energy) in 6 of them, by at most 0.8 eV. The larger ones among them had had about 50 to 65 starts on PET-MAD, where later ones have 112."], "adsorption_energy_eV": {"reaction": "CH3CH2I(g) → CH3CH2I*", "rev-vdW-DF2": -1.43, "r²SCAN+rVV10": -1.64, "optB88-vdW": -1.4, "RPBE": -0.44, "range": "1.20 eV, 98% of their mean size (0.24 eV without RPBE)", "signs": "agree"}, "formation_energy_eV": {"reaction": "2 CH4(g) + HI(g) → CH3CH2I* + 2 H2(g)", "rev-vdW-DF2": -0.2, "r²SCAN+rVV10": -0.26, "optB88-vdW": -0.19, "RPBE": 1.02, "range": "1.28 eV, 307% of their mean size (0.07 eV without RPBE)", "signs": "differ, but only by RPBE's"}, "desorption": {"about": "Whole, by detailed balance with an ideal gas, assuming that every collision sticks with no barrier, on 15 sites a nm². It may react sooner. The adsorbate's atoms vibrate harmonically on a rigid slab, with imaginary modes and those under 50 cm⁻¹ raised to that, which understates the entropy of what is loosely bound.", "°C": [200, 300, 400], "rev-vdW-DF2_zero_point_change_on_adsorbing_eV": -0.02, "free_energy_of_adsorption_at_10_Pa_eV": {"rev-vdW-DF2": [-0.22, 0.02, 0.26], "r²SCAN+rVV10": [-0.43, -0.19, 0.05], "optB88-vdW": [-0.19, 0.06, 0.3], "RPBE": [0.77, 1.01, 1.25]}, "log10_rate_constant_per_s": {"rev-vdW-DF2": [1.5, 4.0, 5.7], "r²SCAN+rVV10": [-0.8, 2.1, 4.1], "optB88-vdW": [1.8, 4.3, 6.0], "RPBE": [12.0, 12.7, 13.1], "range": [12.8, 10.6, 9.0], "range_without_RPBE": [2.6, 2.2, 1.9]}}, "in_rev-vdW-DF2": {"bonded": "I to 3 Ru", "bonds_to_the_slab_Å": {"I8–Ru(s)": [2.69, 2.72, 3.23]}, "own_bonds_Å": {"C1–H2": 1.1, "C1–H3": 1.1, "C1–H4": 1.1, "C1–C5": 1.5, "C5–H6": 1.1, "C5–H7": 1.1, "C5–I8": 2.28}, "bader_charge_e": 0.14, "bader_charges_e": {"C1": 0.03, "H2": 0.03, "H3": 0.01, "H4": 0.01, "C5": -0.14, "H6": 0.04, "H7": 0.04, "I8": 0.12}, "work_function_eV": {"clean": 5.3, "with_it": 4.22}, "d_band_centre_of_the_bonded_atoms_when_clean_eV": -1.46, "largest_move_of_a_slab_atom_Å": 0.05, "wavenumbers_cm-1": "36 41 67 74 101 116 219 240 370 701 891 921 1025 1122 1188 1352 1397 1418 1421 2891 2923 2952 3005 3035", "structure_Å": "C1 0.00 0.00 3.72; H2 0.83 0.58 4.17; H3 -0.85 0.01 4.43; H4 -0.30 0.53 2.80; C5 0.47 -1.39 3.42; H6 1.29 -1.45 2.69; H7 0.68 -2.02 4.29; I8 -1.17 -2.56 2.35; Ru(s) -3.08 -3.70 0.00; Ru(s) -0.31 -3.68 0.03; Ru(s) -1.69 -1.31 0.03"}, "run_times": ["a search for a fragment's poses with the learned potential PET-MAD (72 atoms): 176 s on 16 vCPUs (AMD EPYC).", "relaxations with a learned potential, and not DFT (72 atoms): 22 s on one shared H100.", "rev-vdW-DF2 relaxation of a slab, 6 runs (64 to 72 atoms): 29 to 252 s each on 16 vCPUs (AMD EPYC, Intel Xeon).", "rev-vdW-DF2 single point on a slab, with a search for lower electronic states, 3 runs (64 to 72 atoms): 18 to 367 s each on 16 vCPUs (AMD EPYC).", "r²SCAN+rVV10 single point on a slab, with a search for lower electronic states, 2 runs (64 to 72 atoms): 115 to 184 s each on 16 vCPUs (AMD EPYC).", "optB88-vdW single point on a slab, with a search for lower electronic states, 2 runs (64 to 72 atoms): 35 to 87 s each on 16 vCPUs (AMD EPYC).", "RPBE single point on a slab, with a search for lower electronic states, 2 runs (64 to 72 atoms): 31 to 58 s each on 16 vCPUs (AMD EPYC).", "rev-vdW-DF2 force constants of an adsorbate by finite differences in the DFT code, 2 runs (72 atoms): 534 to 557 s each on 16 vCPUs (AMD EPYC)."]}